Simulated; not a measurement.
{"step": "H in the O vacancy + H on a nearby anion → the vacancy + H₂, in a cell of charge +2", "site": "a vacancy of O", "place": "0.8 Å into the amorphous Al₂O₃ from interface 1, the Ga face, (0001), of GaN under Al₂O₃", "stack": "Al₂O₃ on GaN(0001)", "series": ["the reactions of one O vacancy (at O157, a vacancy of O) in a stack of Al₂O₃ on GaN(0001), by the reagent", "the step H in the O vacancy + H on a nearby anion → the vacancy + H₂, in a cell of charge +2, at the O vacancy of amorphous Al₂O₃ in a stack of Al₂O₃ on GaN(0001), by its depth at interface 1, the Ga face, (0001), of GaN under Al₂O₃"], "model": "The clean cell has 285 atoms and is 11.5 × 11.5 Å in the plane. It repeats 13 Å of GaN and 11 Å of amorphous Al₂O₃, with no vacuum. The cell is a periodic stack of 13 Å of GaN(0001), at its own r²SCAN lattice in the plane, and 11 Å of amorphous Al₂O₃, of about 3.2 g/cm³. The channel's two faces have 14 Ga–O, 12 N–Al, 3 N–H and 1 Ga–H bonds. The film has just enough oxygen to close every shell. The learned potentials NEP89 and PET-MAD melted the film and cooled it over about 110 ps, with restraints that kept the faces' chosen bonds, the layers and a small dipole, and hindered its crystallising. It was chosen from several such quenches for a clean gap and a weak field in the channel, in r²SCAN. r²SCAN made and undid 24 defects in it, to let it settle, and relaxed its atoms and its period. A real interface has many local structures, and this is only one model. The disorder of so small a cell leaves a built-in field of about 0.9 V/nm in the film, in HSE06, which shifts its levels with depth. The Al₂O₃ has partly ordered, following the crystal, with its O in five planes, so it is no true glass, though its band edges are taken as the glass's.", "method": "Plane-wave PAW DFT in our DFT code, with waves that fade out about a cutoff of 510 eV and end at 561, the one k-point (¼, ¼, ¼) and 0.01 eV of Gaussian smearing. A model of springs sketched routes for this step, with its possible partners and the sides from which they meet. A learned potential followed those, and proposed 4 routes. The meta-GGA r²SCAN took a single point at each one's top, and relaxed the ends of each, with all atoms free in a fixed lattice. It ran a climbing-image nudged elastic band of five inner images on 2 of them, and the one with about the lowest top is given, with a preference for the named bonds and for low ends. The screened hybrid HSE06 then relaxed that route's ends and band again. The values in the double range-separated hybrid HISS are single points on HSE06's structures. A charge's periodic images are removed by this study's own solution of Komsa and Pasquarello's model for layered dielectrics. A band edge is the bulk's in the same functional, lined up by the potential in its layer. Every functional's start, top and end were solved with a search for lower electronic states. This is one step at one site of one model, and another mechanism can be lower. The energies have no vibrations, tunnelling or temperature.", "known_errors": "Against 10 measured activation energies of H₂'s reaction with dangling bonds and of the H's loss, with zero-point terms, HSE06 was 0.35 eV off on average (16% of their size). That missed our marks, but beat predicting no change between like cases. The others' mean misses were: HISS 0.36 eV (17%), r²SCAN 0.39 eV (18%). At the Si and Ge of a channel, its barriers counted from H₂ in the gas were on average 0.33 eV too low (21%), and its energies to free an H atom 0.48 eV too high (18%). Some of the measured barriers count from H₂ dissolved in the oxide, which could move that first error by 0.1 eV (6%) either way. Those are all in Si, SiGe, SiC or SiO₂, and no other material's, passivant's or step's energy was checked. In 162 cases drawn at random, a wider search from another seed found a top over 0.1 eV lower in r²SCAN for 11, by up to 1.05 eV (65% of its barrier). In 124 cases, VASP's r²SCAN barrier on the same structures differed by 0.01 eV on average (0.9%).", "conventions": "The reaction energy is the end's less the start's. Each is this route's own local minimum, with the reactants or the products side by side, and their lowest form can lie well under it. Atoms keep their numbers in the clean stack, but for added ones and the site's own H, which follow those, and z runs across the layers. Each near atom is given in one periodic image, so a bond may cross the cell's edge. An IAO charge is an atom's charge in our DFT code's intrinsic atomic orbitals. This thin cell's gap is wider than the bulk's, so it can hold a carrier on atoms that it would leave in a thick layer.", "bonds_in_HSE06": {"broken": ["Ga142–H286", "O155–Al228", "O278–H287"], "formed": ["O155–Al213", "Al228–O278", "O238–Al279", "H286–H287"]}, "barrier_eV": {"HSE06": 1.69, "HISS": 1.85, "r²SCAN": 1.56}, "reverse_barrier_eV": {"HSE06": 0.52, "HISS": 0.6, "r²SCAN": 0.46}, "reaction_energy_eV": {"HSE06": 1.17, "HISS": 1.25, "r²SCAN": 1.1}, "agreement_of_the_functionals": {"spread_of_the_barrier": "0.29 eV, or 17% of HSE06's barrier", "all_give_the_reaction_energy_one_sign": true}, "paths": {"HSE06": {"distance_along_it_angstrom": [0.0, 0.55, 1.14, 1.7, 2.5, 3.14, 3.92], "uncorrected_energy_eV": [0.0, 0.05, 0.55, 1.69, 1.34, 1.26, 1.2], "lengths_angstrom": {"Ga142–H286": [1.66, 1.66, 1.75, 2.17, 2.24, 2.28, 2.4], "O155–Al213": [2.98, 3.05, 3.02, 3.02, 2.86, 2.57, 2.05], "O155–Al228": [1.91, 1.9, 1.93, 2.04, 2.39, 2.7, 2.86], "Al200–H286": [2.18, 2.17, 2.23, 2.18, 2.44, 2.56, 2.65], "Al214–H286": [2.5, 2.63, 2.84, 2.89, 2.85, 2.69, 2.66], "Al228–O278": [2.48, 2.45, 2.33, 2.18, 1.9, 1.83, 1.81], "O238–Al279": [2.53, 2.53, 2.51, 2.51, 2.45, 2.33, 2.12], "O278–H287": [0.97, 0.97, 0.99, 1.39, 2.1, 2.43, 2.59], "H286–H287": [2.49, 2.25, 1.64, 0.96, 0.76, 0.75, 0.76]}}, "r²SCAN": {"distance_along_it_angstrom": [0.0, 0.55, 1.05, 1.66, 2.33, 3.06, 3.77], "uncorrected_energy_eV": [0.0, 0.06, 0.46, 1.56, 1.28, 1.2, 1.13], "lengths_angstrom": {"Ga142–H286": [1.65, 1.65, 1.69, 2.11, 2.22, 2.24, 2.32], "O155–Al213": [2.98, 3.04, 3.02, 3.0, 2.91, 2.53, 2.05], "O155–Al228": [1.91, 1.9, 1.92, 2.03, 2.28, 2.67, 2.85], "Al200–H286": [2.17, 2.17, 2.27, 2.22, 2.43, 2.57, 2.65], "Al214–H286": [2.49, 2.65, 2.83, 2.9, 2.88, 2.73, 2.68], "Al228–O278": [2.47, 2.43, 2.34, 2.18, 1.94, 1.84, 1.81], "O238–Al279": [2.52, 2.51, 2.5, 2.49, 2.46, 2.3, 2.12], "O278–H287": [0.97, 0.97, 0.99, 1.4, 2.03, 2.38, 2.54], "H286–H287": [2.49, 2.21, 1.7, 0.96, 0.76, 0.75, 0.75]}}}, "hydrogen's_vibrations_in_r²SCAN": {"moving_atoms_with_all_others_held": ["H286", "H287"], "harmonic_modes_per_cm": {"start": [636, 691, 743, 984, 1584, 3559], "top": ["696i", 600, 715, 1205, 1458, 1667], "end": [232, 328, 464, 520, 545, 4189]}, "zero_point_energy_to_add_eV": {"barrier": {"H": -0.158, "D": -0.112}, "reverse_barrier": {"H": -0.039, "D": -0.028}, "reaction_energy": {"H": -0.119, "D": -0.084}}}, "rates": {"about": "Estimates as (kT/h) exp(−barrier/kT), with any zero-point term above, and with no entropy or tunnelling. They are for atoms that already lie as at that end, so the supply of a reactant isn't in them. A barrier under 0.15 eV has none, nor has a path with no top between its ends, or an end that is held or that lies over a dip. The isotope ratio is from the harmonic partition functions of the modes above. An error of 0.1 eV is a factor of 18 at 125 °C, and of 6 at 400 °C.", "forward at 125 °C": {"log10_per_second": {"HSE06": -6.5, "HISS": -8.5, "r²SCAN": -4.8}, "spread_in_decades": 3.7, "rate_over_that_with_D_for_every_moving_H": 4.2}, "forward at 400 °C": {"log10_per_second": {"HSE06": 1.7, "HISS": 0.5, "r²SCAN": 2.7}, "spread_in_decades": 2.2, "rate_over_that_with_D_for_every_moving_H": 2.5}, "reverse at 125 °C": {"log10_per_second": {"HSE06": 6.8, "HISS": 5.8, "r²SCAN": 7.6}, "spread_in_decades": 1.8, "rate_over_that_with_D_for_every_moving_H": 2.5}, "reverse at 400 °C": {"log10_per_second": {"HSE06": 9.5, "HISS": 8.9, "r²SCAN": 10.0}, "spread_in_decades": 1.1, "rate_over_that_with_D_for_every_moving_H": 2.2}}, "electrons_in_HSE06": {"gap of GaN, eV": 3.21, "start": {"iao_charges": {"H286": -0.19, "H287": 0.41, "Al214": 1.34, "Ga142": 0.74, "Al200": 1.27, "O278": -0.74}}, "top": {"iao_charges": {"H286": -0.18, "H287": 0.26, "Al214": 1.35, "Ga142": 0.86, "Al200": 1.27, "O278": -0.82}, "localised orbitals over the valence edge of GaN": [{"eV": 3.32, "spin": "both", "filling": 0.0, "largest_shares": {"Ga142": 0.11, "H286": 0.07, "H287": 0.05, "N128": 0.04}}]}, "end": {"iao_charges": {"H286": 0.03, "H287": 0.07, "Al214": 1.34, "Ga142": 0.89, "Al200": 1.31, "O278": -0.91}, "localised orbitals over the valence edge of GaN": [{"eV": 4.3, "spin": "both", "filling": 0.0, "largest_shares": {"Ga142": 0.09, "H286": 0.09, "H287": 0.05, "N128": 0.05}}]}}, "ends_in_HSE06": {"start": [{"atom": "H286", "bonds_angstrom": {"Ga142": 1.662}}, {"atom": "H287", "bonds_angstrom": {"O278": 0.968}}, {"atom": "Al214", "bonds_angstrom": {"O177": 1.757, "O156": 1.811, "O206": 1.836, "O238": 1.857}, "bond_angles_degrees": [83.5, 96.3, 98.6, 116.4, 120.7, 140.8]}, {"atom": "Ga142", "bonds_angstrom": {"H286": 1.662, "N129": 1.925, "N128": 1.928, "N124": 1.939}, "bond_angles_degrees": [103.5, 107.8, 109.4, 110.6, 111.2, 114.2]}, {"atom": "Al200", "bonds_angstrom": {"O162": 1.839, "O161": 1.844, "O232": 1.866, "O177": 1.948, "O278": 1.959}}, {"atom": "O278", "bonds_angstrom": {"H287": 0.968, "Al218": 1.828, "Al200": 1.959}, "bond_angles_degrees": [104.8, 106.6, 124.2]}], "end": [{"atom": "H286", "bonds_angstrom": {"H287": 0.755}}, {"atom": "H287", "bonds_angstrom": {"H286": 0.755}}, {"atom": "Al214", "bonds_angstrom": {"O177": 1.75, "O156": 1.768, "O206": 1.804, "O238": 1.835}, "bond_angles_degrees": [85.0, 97.7, 105.4, 113.1, 122.0, 135.6]}, {"atom": "Ga142", "bonds_angstrom": {"N129": 1.864, "N128": 1.866, "N124": 1.871}, "bond_angles_degrees": [117.6, 117.8, 120.8]}, {"atom": "Al200", "bonds_angstrom": {"O232": 1.814, "O162": 1.817, "O278": 1.849, "O161": 1.859, "O177": 1.905}}, {"atom": "O278", "bonds_angstrom": {"Al218": 1.733, "Al228": 1.805, "Al200": 1.849}, "bond_angles_degrees": [99.5, 124.5, 130.5]}]}, "near_atoms_in_HSE06_angstrom": {"start": {"H287": [-0.34, 0.4, 0.89], "H286": [0.19, -1.04, -1.08], "O278": [0.52, 0.72, 1.17], "Al200": [1.85, -0.13, 0.01], "O162": [1.68, 1.45, -0.92], "O177": [1.54, -1.72, 1.09], "O158": [-1.0, 2.34, -0.75], "O206": [-1.06, -2.32, 0.91], "Al228": [0.65, 2.86, -0.08], "Al218": [0.5, 0.56, 2.99], "Ga142": [-0.05, -1.01, -2.72], "O207": [-1.0, -0.37, 3.02], "Al214": [0.56, -3.01, 0.41], "O197": [-2.73, 1.03, 1.37], "O154": [-3.31, -0.73, -0.68], "O161": [3.0, -1.14, -1.02], "Al276": [-2.69, -2.2, 0.1], "N129": [0.34, 0.77, -3.34], "Ga143": [-0.98, 2.02, -2.66], "Al230": [-2.47, 2.5, 0.36], "Al174": [-1.16, -2.09, 2.7], "O232": [3.39, 0.07, 1.04], "O171": [1.73, 3.14, 1.27], "O175": [1.78, -0.58, 3.49], "Al255": [2.98, -1.29, 2.28], "N124": [-1.82, -1.56, -3.28], "O274": [0.49, 2.2, 3.63], "N128": [1.25, -2.27, -3.38], "O156": [1.32, -3.99, -0.92], "O155": [1.09, 4.53, -0.89], "Al211": [4.59, -0.94, -0.2], "O238": [0.43, -4.65, 1.26], "Al283": [0.83, -4.57, 3.01], "Al213": [-1.18, 5.43, 0.83], "Al279": [2.31, -5.42, -0.26], "N97": [-0.08, -1.02, -5.93]}, "top, those over 0.1 Å from the start": {"H287": [0.0, 0.0, 0.0], "H286": [-0.01, -0.53, -0.79], "O278": [0.6, 0.76, 0.99], "Al200": [1.96, -0.09, 0.03], "O162": [1.84, 1.46, -0.97], "Al228": [0.71, 2.65, -0.08], "Al218": [0.51, 0.56, 2.76], "Ga142": [-0.07, -0.96, -2.92], "Al230": [-2.37, 2.58, 0.43]}, "end, those over 0.1 Å from the start": {"H287": [-0.26, -0.16, -0.97], "H286": [-0.4, -0.87, -0.76], "O278": [0.77, 0.82, 1.2], "Al200": [1.97, -0.11, 0.14], "O162": [1.7, 1.33, -0.94], "O158": [-0.97, 2.17, -0.76], "Al228": [0.58, 2.3, 0.2], "Al218": [0.57, 0.57, 2.91], "Ga142": [-0.12, -0.99, -3.15], "O232": [3.52, 0.04, 1.07], "O171": [1.68, 3.32, 1.13], "Al255": [3.04, -1.27, 2.36], "O156": [1.37, -3.75, -0.95], "O155": [0.67, 4.99, -0.78], "O238": [0.65, -4.69, 1.19], "Al213": [-0.92, 5.23, 0.49], "Al279": [2.22, -5.24, -0.12]}}, "other_routes_in_r²SCAN": ["Its top lies 0.08 eV under the given one's."], "run_times": ["r²SCAN relaxation in our DFT code (285 atoms): 92 s on 16 vCPUs (AMD EPYC).", "r²SCAN single point with a search for lower states in our DFT code (285 atoms): 141 s on 16 vCPUs (AMD EPYC).", "sketches of the reaction's routes from a model of springs: 6 s on 2 vCPUs (Intel Xeon).", "searches for saddles and their ends with a learned potential, and not DFT (286 atoms): 31 s on one shared H100.", "r²SCAN single point in our DFT code, 4 runs (286 atoms): 55 to 130 s each on 16 vCPUs (AMD EPYC, Intel Xeon).", "r²SCAN relaxation of a reaction's end in our DFT code, 5 runs (286 atoms): 164 to 414 s each on 16 vCPUs (Intel Xeon).", "r²SCAN relaxation of a reaction's end in our DFT code, 3 runs (286 atoms): 12 to 19 s each on one H100.", "r²SCAN elastic band in our DFT code, 2 runs (286 atoms): 43 to 48 s each on one H100.", "r²SCAN single point with a search for lower states in our DFT code, 3 runs (286 atoms): 13 to 16 s each on one H100.", "HSE06 relaxation in our DFT code (285 atoms): 342 s on 16 vCPUs (AMD EPYC).", "HSE06 single point with a search for lower states in our DFT code (285 atoms): 611 s on 32 vCPUs (AMD EPYC).", "HSE06 relaxation of a reaction's end in our DFT code, 2 runs (286 atoms): 16 to 17 s each on one H100.", "HSE06 elastic band in our DFT code (286 atoms): 101 s on one H100.", "HSE06 single point with a search for lower states in our DFT code, 3 runs (286 atoms): 38 to 40 s each on one H100.", "HISS single point with a search for lower states in our DFT code, 3 runs (286 atoms): 53 to 93 s each on one H100.", "HISS single point with a search for lower states in our DFT code (285 atoms): 607 s on 32 vCPUs (AMD EPYC).", "r²SCAN displacements of hydrogen in our DFT code, 3 runs (286 atoms): 677 to 1,864 s each on 16 vCPUs (AMD EPYC 9755, Intel Xeon)."]}